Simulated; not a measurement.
{"formula": "ThSnI6", "space_group": "P-31c", "property": "Mössbauer parameters", "of": {"nucleus": "119Sn"}, "method": {"name": "r²SCAN+rVV10", "program": "dft", "known_error": "In our tests its isomer shifts missed 27 measured ones by 0.12 mm/s on average, and its splittings were typically a quarter off, and too large for tin(II)."}, "notes": ["The parameters are for atoms at rest. Velocities are for the γ ray of 23.87 keV. The splitting has the sign of eQVzz, for the excited level's tabulated quadrupole moment Q of −132 mb (Stone, IAEA, INDC(NDS)-0833, 2021).", "The isomer shift is against CaSnO₃ or SnO₂, from the density at the nucleus by a straight line that is fitted to the measured shifts of 27 sites. How well it ranks similar crystals hasn't been tested.", "Spin–orbit coupling is left out, which can move the gradients at and beside Th, Sn and I. In our tests it moved some heavy elements' by next to nothing, and Bi's in Bi₂Se₃ by over half.", "The remaining notes are on the crystal's structure and ground state.", "The gap of a halide in r²SCAN+rVV10 is typically 25 to 35% too narrow, by our tests.", "With spin–orbit coupling a gap in r²SCAN+rVV10 is usually too narrow, so it needn't be nearer the real one than the gap without."], "structure": {"cell": {"a": 7.571, "c": 13.997}, "sites": [["Th", "2c", "1/3", "2/3", 0.25], ["Sn", "2b", 0, 0, 0], ["I", "12i", -0.0092, 0.3415, 0.1257]], "relaxed_in": "r²SCAN+rVV10", "starting_structure": "a calculated one from the Materials Project"}, "values": {"sites": {"Sn": {"isomer_shift_mm_per_s": 3.99, "quadrupole_splitting_mm_per_s": -0.02, "Vzz_1e21_V_per_m2": 0.29, "asymmetry": 0, "Vzz_axis": "along c"}}}, "ground_state": {"method": "r²SCAN+rVV10", "program": "dft", "energy_above_hull_meV_per_atom": 39, "magnetic_order": "none"}, "notes_on_the_results": {"notes": ["By Löwdin's projections, Sn's valence shell holds 1.95 s and 1.65 p electrons, of which the p orbital along the axis of Vzz holds 0.55 electrons, and the two across it 0.55 each on average. These counts move charge from anions to cations, so they compare only between sites with like neighbours, and to about 0.03 electron. In our tests an imbalance of under 0.2 electron followed the gradient poorly. In a few test crystals an s electron was worth about +3.6 mm/s of shift, and a p electron −0.4."]}, "run_times": {"this_property": ["r²SCAN+rVV10 single point with electric field gradients (16 atoms, 75 k-points): 14 s on 16 vCPUs (AMD EPYC).", "r²SCAN+rVV10 single point (16 atoms, 75 k-points): 16 s on 16 vCPUs (AMD EPYC).", "Together these used 8.0 vCPU-minutes."]}}